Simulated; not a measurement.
{"formula": "Ta2O3(TeO3)2", "space_group": "P2_1/c", "property": "point defect", "of": {"defect": "interstitial Te"}, "method": {"name": "HSE06 supercell at one k-point, with the atoms held where r²SCAN left them after a search in PBEsol, and corrected for its size", "program": "VASP 6.6.1, with our DFT code for the band gap and the permittivities, and pydefect 0.10.1 for the correction"}, "notes": ["Charges from +6 to −4 were calculated, in a supercell of 104 atoms whose images lie 10.4 Å apart. There, at one mean-value k-point, away from Γ, VASP relaxed 34 defect structures with PBEsol, and then, with r²SCAN, the best at each charge that the defect held. A relaxation stops, often at its first step in the second functional, once it is predicted to gain under 4 meV more in the first or 8 meV in the second, and that gain is counted. One that runs out of steps may have up to 50 meV left. The size correction (after Kumagai and Oba) uses a static permittivity of 20 to 27 by axis.", "Only its likeliest places were calculated, so a lower one may have been missed. Only the nearest neighbours are listed, so longer bonds may be left out.", "In such a compound of Ta, HSE06's gap may be too wide as well as too narrow, and the levels' depths err with it.", "The remaining notes are on the crystal's structure and ground state.", "In a wide-gap oxide of Ti, V, Nb, Ta, Mo or W, the gap in r²SCAN is typically 0 to 15% below the measured edge of absorption, by our tests."], "caution": "Some of these results are doubtful; see the notes after them.", "values": {"host_band_gap_eV": 4.67, "stable_charges": null, "transition_levels": [{"charges": "+6/+4", "above_valence_band_eV": null, "below_conduction_band_eV": null}, {"charges": "+4/+2", "above_valence_band_eV": null, "below_conduction_band_eV": null}, {"charges": "+2/0", "above_valence_band_eV": null, "below_conduction_band_eV": null}, {"charges": "0/-2", "above_valence_band_eV": null, "below_conduction_band_eV": null}, {"charges": "-2/-4", "above_valence_band_eV": null, "below_conduction_band_eV": null}]}, "structure": {"cell": {"a": 7.155, "b": 7.557, "c": 14.731, "beta": 102.78}, "sites": [["Ta", "4e", 0.0538, 0.2011, 0.9329], ["Ta", "4e", 0.3671, 0.0042, 0.5986], ["Te", "4e", 0.1292, 0.6367, 0.8162], ["Te", "4e", 0.461, 0.064, 0.8338], ["O", "2a", 0, 0, 0], ["O", "2d", 0.5, 0, 0.5], ["O", "4e", 0.0946, 0.5923, 0.6886], ["O", "4e", 0.1142, 0.0977, 0.3531], ["O", "4e", 0.1751, 0.6705, 0.0526], ["O", "4e", 0.2076, 0.196, 0.5439], ["O", "4e", 0.2771, 0.0487, 0.7202], ["O", "4e", 0.2845, 0.065, 0.9104], ["O", "4e", 0.3986, 0.657, 0.8327], ["O", "4e", 0.4803, 0.1914, 0.3284]], "relaxed_in": "r²SCAN", "starting_structure": "a measured one from the Crystallography Open Database"}, "ground_state": {"method": "r²SCAN", "program": "our DFT code", "energy_above_hull_meV_per_atom": 0, "magnetic_order": "none"}, "notes_on_the_results": {"notes": ["VASP then ran HSE06 on ten of the defect's structures and on the perfect cell, with the atoms held. Those are the states that were stable in r²SCAN or might become so, and the hybrid hasn't tested any other charge. The valence-band top is the perfect cell's highest level, moved by r²SCAN's step from its k-point to the true top, and the gap of 4.7 eV is HSE06's by our DFT code. These values leave out spin–orbit coupling, which narrows the ground state's gap by 0.10 eV.", "As the Fermi level rises through the gap, the defect's charge seems to go from +6 to +4, then +2, then 0, then −2, then −4. (+6/+4) isn't settled: at a charge of +5, the search for a trapped electron found only one that has at most a quarter of its orbital on any one atom, and whose depth this method can't give. Such a carrier can still be a small polaron that one atom shares with its neighbours. By r²SCAN or r²SCAN+rVV10, with the self-interaction taken out, most that we examined had over two thirds of their orbital on seven atoms. Whatever that state's energy, the charges +6 and +4 cross 1.15 eV above the valence-band top and 3.52 eV below the conduction-band bottom. The charge of +4 may not be stable at all, since the state at a charge of +5 may lie lower. (+4/+2) isn't settled, and came out 2.56 eV above the valence-band top and 2.12 eV below the conduction-band bottom. It takes more than one electron at once (negative U), and there the charge +3 lies 0.46 eV higher. (+2/0) isn't settled, and came out 2.88 eV above the valence-band top and 1.80 eV below the conduction-band bottom. It takes more than one electron at once, but there the charge +1 lies 0.06 eV higher, so near that a negative U isn't shown. (0/−2) isn't settled, and came out 3.64 eV above the valence-band top and 1.04 eV below the conduction-band bottom. It takes more than one electron at once (negative U), and there the charge −1 lies 0.74 eV higher. (−2/−4) isn't settled, and came out 4.06 eV above the valence-band top and 0.62 eV below the conduction-band bottom. It takes more than one electron at once (negative U), and there the charge −3 lies 0.47 eV higher.", "Counting from the valence-band top, the study from r²SCAN's energies, in the same gap, has (+6/+4) unsettled at 1.18 eV; (+4/+2) at 2.49 eV; (+2/0) at 2.82 eV; (0/−2) at 3.59 eV; (−2/−4) at 4.01 eV.", "At a charge of +4, it has 5 O at 1.90 to 2.29 Å, and 2 Te atoms have moved 1.0 to 1.3 Å away from it. At a charge of +2, it has 4 O at 2.03 to 2.48 Å. At a charge of +6, it has 6 O at 1.91 to 2.06 Å, and one Te atom has moved 0.9 Å away from it. At a charge of 0, it has 2 O at 2.12 to 2.45 Å. At a charge of −2, it has 8 O at 2.77 to 3.34 Å, 2 Ta at 2.83 Å and 3 Te at 2.93 to 3.37 Å, and one O atom has moved 1.0 Å away from it.", "At a charge of +6 the correction for the cell's size is 3.0 eV. It takes the charge as a point, and hasn't been tested here at so high a charge, so what rests on that state is less sure than usual."], "on_the_method": {"known_error": "This sort of defect wasn't checked systematically, but donors' levels deeper than 0.1 eV were 0.3 eV from measured ones on average, and anion vacancies' 0.5 eV."}}, "run_times": {"this_property": ["Our DFT code, r²SCAN single point (52 atoms, 18 k-points): 15 s on 16 vCPUs (Intel Xeon).", "Our DFT code, HSE06 single point with band energies (52 atoms, 8 k-points, bands at 2 k-points): 2.1 min on 32 vCPUs (AMD EPYC).", "Our DFT code, r²SCAN single point with band energies (52 atoms, 24 k-points, bands at 4 k-points): 11 s on 16 vCPUs (AMD EPYC).", "Our DFT code, r²SCAN DFPT Γ-point phonons, permittivity and Born charges with their ground state (52 atoms, 18 k-points, further k-points of its own for the field's response): 2.8 min on 16 vCPUs (AMD EPYC).", "pydefect, finite-size charge corrections, 54 runs: 1 to 5 s each on 4 vCPUs (AMD EPYC), summing to 2.1 min.", "Its runs, timed or not, include those on the perfect crystal, and the semilocal search for the defect's structures."]}}